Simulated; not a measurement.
{"formula": "Cs2PaI6", "space_group": "Fm-3m", "property": "magnetic ground state among collinear orders", "method": {"name": "r²SCAN+rVV10", "program": "dft", "known_error": "On compounds of Ce, Yb and the actinides in our tests, it told rightly whether a magnet has a net moment or is an antiferromagnet in 29 of 41, and gave moments to 30 of 43 that have no magnetic order. Its competing phases and elements may have used any of our builds. Put on one zero, their energies agreed within 0.13 meV per atom in nine of ten, but about one magnetic run in fifty ended in another state."}, "notes": ["The moments are spins alone, and a site's is that within a sphere whose radius is about 0.4 of its atom's shortest bond.", "The values with spin–orbit coupling rest on a further run, with no atom moved and the spins started along c. All the others leave it out.", "Few compounds of Pa have been made, so a missing competing phase is likelier than usual.", "A partly filled 5f shell has several states in r²SCAN, and a calculation can end in one that is up to 0.1 eV per atom above the lowest, with another gap and another ranking of the magnetic orders.", "The moments on protactinium are the spins alone, without the orbital moment, which opposes the spin and is usually as large or larger. The real moments on protactinium, and their order, may be quite different, or they may vanish.", "r²SCAN puts the filled 5f levels of protactinium too high and the empty ones too low, so the real gap may be much wider than r²SCAN's, as it was by 1.5 to 2 eV in our tests of three dioxides.", "With spin–orbit coupling a gap in r²SCAN+rVV10 is usually too narrow, so it needn't be nearer the real one than the gap without."], "caution": "Some of these results are doubtful; see the notes after them.", "structure": {"cell": {"a": 11.873}, "sites": [["Cs", "8c", 0.25, 0.25, 0.25], ["Pa", "4a", 0, 0, 0], ["I", "24e", 0.2544, 0, 0]], "relaxed_in": "r²SCAN+rVV10", "starting_structure": "a calculated one from the Open Quantum Materials Database"}, "values": {"magnetic_order": "antiferromagnetic", "kind_of_order_is_decided_in_this_method": true, "net_moment_μB_per_formula_unit": 0.0, "site_moments_μB": {"Pa": [1.03, -1.03]}, "with_spin_orbit": {"sizes_of_spin_moments_μB": {"Pa": 0.95}}, "without_it_on_the_same_k_points": {"sizes_of_spin_moments_μB": {"Pa": 1.03}}, "list_of_orders": [{"order": "the ground state's order (spins opposed in 2/3 of the Pa–Pa pairs at 8.40 Å)", "energy_meV_per_magnetic_atom": -0.6}, {"order": "spins opposed in half of the Pa–Pa pairs at 8.40 Å", "energy_meV_per_magnetic_atom": -0.5}, {"order": "parallel spins", "energy_meV_per_magnetic_atom": 0}, {"order": "no moments", "energy_meV_per_magnetic_atom": 609}]}, "ground_state": {"method": "r²SCAN+rVV10", "program": "dft", "energy_above_hull_meV_per_atom": 0}, "notes_on_the_results": {"notes": ["By their coarse meshes of k-points, the list's energies can be several meV off.", "Spins are opposed in 2/3 of the Pa–Pa pairs at 8.40 Å and in none at 11.87 Å. The spins form alternating (100) layers, 5.9 Å apart. With its spins parallel, the net moment is 1.00 μB per formula unit, which counts the spin outside the spheres too. The spins lie 8.4 Å or more apart and hardly couple, so they would be paramagnetic at all but the lowest temperatures.", "This is the lowest state found from four collinear starts. The list's distances and energies, per Pa, are from rougher runs with fewer k-points, on the structure relaxed from parallel spins. With the full k-points, and relaxed only where that promised a gain, this state lies 0.6 meV per Pa below parallel spins. Relaxing this order promised next to no gain, so its structure is the one to which the parallel start relaxed. In the list, the state at +609 is a metal.", "The ground state's band edges weren't searched for again with spin–orbit coupling, so its gap with that may be too wide."]}}